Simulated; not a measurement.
{"formula": "Sr3InO", "space_group": "Pm-3m", "property": "phonon-limited electrical resistivity", "method": {"name": "An attempt at harmonic phonons and their coupling to each spin's electrons by linear response in PBEsol, without spin–orbit coupling", "program": "dft", "known_error": "It leaves out magnons and disorder of the spins, and in our tests it gave 0.24 to 0.79 times the measured resistivities of seven magnets that are ordered at 300 K, and Fe's current a polarisation of 21%, against 77% measured in a film (arXiv:2412.20531)."}, "notes": ["It's in PBEsol since we don't run r²SCAN's linear response on magnets.", "The remaining notes are on the crystal's structure and ground state.", "r²SCAN+rVV10 can give a metal moments that are too large, or that the real one lacks, and can choose the wrong order."], "caution": "The crystal's structure or ground state is in some doubt; see the notes after the results.", "values": {"resistivity_300K_microohm_cm": null}, "structure": {"cell": {"a": 5.178}, "sites": [["Sr", "3c", 0, 0.5, 0.5], ["In", "1a", 0, 0, 0], ["O", "1b", 0.5, 0.5, 0.5]], "relaxed_in": "r²SCAN+rVV10", "starting_structure": "a calculated one, made by putting other elements into a structure from the Materials Project or the Crystallography Open Database and relaxing it with the learned potential PET-OMat"}, "ground_state": {"method": "r²SCAN+rVV10", "program": "dft", "energy_above_hull_meV_per_atom": 0, "magnetic_order": "antiferromagnetic"}, "notes_on_the_results": {"notes": ["No value is given. PBEsol loses its moments, so the response would be of another state than the ground state's. Either state may be the real one.", "The remaining notes are on the crystal's structure and ground state.", "In its magnetic order, a distortion strains the crystal by up to 1.6% and shifts atoms by up to 0.01 Å, which is averaged out in the structure that is given."]}, "run_times": {"this_property": ["PBEsol single point, 2 runs (20 atoms): 14 s (18 k-points, spin-polarised) and 29 s (196 k-points) on 4 vCPUs (Intel Xeon).", "PBEsol single point (20 atoms, 196 k-points, spin-polarised): 14 s on 16 vCPUs (Intel Xeon).", "PBEsol relaxation (20 atoms, 72 k-points, 7 steps): 15 s on 16 vCPUs (Intel Xeon).", "Together these used 11 vCPU-minutes."]}}